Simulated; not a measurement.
{"formula": "BaAu2SnS4", "space_group": "C222_1", "property": "point defect", "of": {"defect": "Sn vacancy"}, "method": {"name": "HSE06 supercell at one k-point, with the atoms held where r²SCAN+rVV10 left them after a search in PBEsol, and corrected for its size", "program": "VASP 6.6.1, with our DFT code for the band gap and the permittivities, and pydefect 0.10.1 for the correction", "known_error": "This sort of defect wasn't checked systematically, but donors' levels deeper than 0.1 eV were 0.3 eV from measured ones on average, and anion vacancies' 0.5 eV."}, "notes": ["Charges from +2 to −4 were calculated, in a supercell of 48 atoms whose images lie 11.0 Å apart. There, at one mean-value k-point, away from Γ, VASP relaxed 51 defect structures with PBEsol, and then, with r²SCAN+rVV10, the best at each charge that the defect held. A relaxation stops, often at its first step in the second functional, once it is predicted to gain under 4 meV more in the first or 8 meV in the second, and that gain is counted. One that runs out of steps may have up to 50 meV left. The size correction (after Kumagai and Oba) uses a static permittivity of 9.9 to 13.0 by axis."], "caution": "Some of these results are doubtful; see the notes after them.", "structure": {"cell": {"a": 6.709, "b": 10.991, "c": 10.955}, "sites": [["Ba", "4b", 0, 0.2201, 0.25], ["Au", "8c", 0.003, 0.0932, 0.5971], ["Sn", "4a", 0.499, 0, 0], ["S", "8c", 0.2152, 0.3222, 0.0055], ["S", "8c", 0.2137, 0.4885, 0.3202]], "relaxed_in": "r²SCAN+rVV10", "starting_structure": "a calculated one from the Open Quantum Materials Database"}, "values": {"host_band_gap_eV": 1.48, "stable_charges": null, "transition_levels": [{"charges": "+2/0", "above_valence_band_eV": null, "below_conduction_band_eV": null}, {"charges": "0/-2", "above_valence_band_eV": null, "below_conduction_band_eV": null}]}, "ground_state": {"method": "r²SCAN+rVV10", "program": "our DFT code", "energy_above_hull_meV_per_atom": 0, "magnetic_order": "none"}, "notes_on_the_results": {"notes": ["VASP then ran HSE06 on six of the defect's structures and on the perfect cell, with the atoms held. Those are the states that were stable in r²SCAN or might become so, and the hybrid hasn't tested any other charge. The valence-band top is the perfect cell's highest level, moved by r²SCAN's step from its k-point to the true top, and the gap of 1.5 eV is HSE06's by our DFT code. These values leave out spin–orbit coupling, which narrows the ground state's gap by 0.08 eV.", "As the Fermi level rises through the gap, the defect's charge seems to go from +2 to 0, then −2. (+2/0) isn't settled, and came out 0.01 eV above the valence-band top and 1.47 eV below the conduction-band bottom. It takes more than one electron at once, and there the charge +1 lies at most 0.01 eV higher (which is what a free hole adds to the charge of 0), so the size of any negative U isn't known. (0/−2) isn't settled: at a charge of −1, its hole might trap itself in so polar a crystal, and no distortion that would trap it was calculated. Whatever that state's energy, the charges 0 and −2 cross 0.85 eV above the valence-band top and 0.63 eV below the conduction-band bottom. The charge of 0 may not be stable at all, since the state at a charge of −1 may lie lower.", "Counting from the valence-band top, the study from r²SCAN+rVV10's energies, in the same gap, has (0/−2) unsettled at 0.77 eV; (−2/−4) at 1.38 eV. Not all of that study's levels are settled.", "At a charge of −2, one S atom nearby moves 1.3 Å towards the site, and then has 1 S at 2.12 Å and 1 Au at 2.33 Å, while 2 other S atoms move 0.8 to 1.0 Å. At a charge of 0, one S atom nearby moves 2.0 Å, into the empty site, and then has 2 S at 2.10 to 2.17 Å and 1 Au at 2.38 Å, while one other S atom moves 1.0 Å away from the site. At a charge of +2, one S atom nearby moves 2.3 Å, into the empty site, and then has 3 S at 2.10 Å.", "At a charge of 0 and −2 at least one starting structure didn't settle, or rearranged the whole cell, and is left out. At a charge of −2 or above, the vacancy's holes can bond the anions around it in many ways. So further starting structures brought those anions together, or moved one towards the empty site. The most promising new structures, if any, were also relaxed in r²SCAN+rVV10, and count where it finds them clearly lower. A still lower one isn't ruled out. That near the valence-band top, and at so high a charge, (+2/0) may not lie in the gap at all, given the error of the correction for the cell's size.", "At a charge of 0 and +2 it has in effect become S on Sn's site beside a vacancy of S. No barrier to that change was calculated, so a plain vacancy may persist, with other levels. Only the nearest neighbours are listed, so longer bonds may be left out.", "The remaining notes are on the crystal's structure and ground state.", "At its size, the gap in r²SCAN+rVV10 is typically 20 to 40% too narrow, by our tests, and can be under half the real one."]}, "run_times": {"this_property": ["Our DFT code, r²SCAN single point, 2 runs (16 atoms): 16 s (32 k-points) and 35 s (108 k-points) on 4 vCPUs (AMD EPYC).", "Our DFT code, r²SCAN single point with band energies (16 atoms, 32 k-points, bands at 54 k-points): 18 s on 16 vCPUs (AMD EPYC).", "Our DFT code, r²SCAN single point with band energies, 2 runs (16 atoms): 30 s (63 k-points, bands at 4 k-points) and 47 s (32 k-points, bands at 8 k-points) on 4 vCPUs.", "Our DFT code, HSE06 single point with band energies (16 atoms, 63 k-points, bands at 1 k-point): 1.9 min on 32 vCPUs (AMD EPYC).", "Our DFT code, r²SCAN DFPT Γ-point phonons, permittivity and Born charges with their ground state (16 atoms, 75 k-points, further k-points of its own for the field's response): 2.8 min on 16 vCPUs (AMD EPYC).", "pydefect, finite-size charge corrections, 61 runs: 2 to 5 s each on 4 vCPUs, summing to 2.3 min.", "Its runs, timed or not, include those on the perfect crystal, and the semilocal search for the defect's structures."]}}